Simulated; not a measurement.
{"formula": "Tl3LaPu2Se6", "space_group": "C2/m", "property": "magnetic ground state among collinear orders", "method": {"name": "r²SCAN+rVV10", "program": "dft", "known_error": "On compounds of Ce, Yb and the actinides in our tests, it told rightly whether a magnet has a net moment or is an antiferromagnet in 29 of 41, and gave moments to 30 of 43 that have no magnetic order."}, "notes": ["The moments are spins alone, and a site's is that within a sphere whose radius is about 0.4 of its atom's shortest bond.", "A label such as Se1 counts that element's sites, in the structure's order.", "The values with spin–orbit coupling rest on a further run, with no atom moved and the spins started along c. All the others leave it out. A small change in an actinide's spin doesn't show that the coupling matters little.", "A partly filled 5f shell has several states in r²SCAN, and a calculation can end in one that is up to 0.1 eV per atom above the lowest, with another gap and another ranking of the magnetic orders.", "The moments on plutonium are the spins alone, without the orbital moment, which opposes the spin and is usually as large or larger. The real moments on plutonium, and their order, may be quite different, or they may vanish. With five 5f electrons plutonium's real moment is about 1 μB at most, and with six it is zero, so a larger spin here doesn't mean a larger real moment.", "r²SCAN puts the filled 5f levels of plutonium too high and the empty ones too low, so the real gap may be much wider than r²SCAN's."], "caution": "Some of these results are doubtful; see the notes after them.", "values": {"magnetic_order": "antiferromagnetic", "kind_of_order_is_decided_in_this_method": true, "net_moment_μB_per_formula_unit": 0.0, "site_moments_μB": {"Pu": [4.83, -4.83], "Se1": [0.05, -0.05]}, "with_spin_orbit": {"sizes_of_spin_moments_μB": {"Pu": 4.65}}, "without_it_on_the_same_k_points": {"sizes_of_spin_moments_μB": {"Pu": 4.83}}, "list_of_orders": [{"order": "the ground state's order (spins opposed in none of the Pu–Pu pairs at 4.29 Å, all at 4.31 Å and all at 7.99 Å)", "energy_meV_per_magnetic_atom": -1.6}, {"order": "spins opposed in none of the Pu–Pu pairs at 4.29 Å, none at 4.31 Å and all at 7.99 Å", "energy_meV_per_magnetic_atom": -1.1}, {"order": "spins opposed in none of the Pu–Pu pairs at 4.29 Å, all at 4.31 Å and none at 7.99 Å", "energy_meV_per_magnetic_atom": -0.8}, {"order": "spins opposed in none of the Pu–Pu pairs at 4.29 Å, half at 4.31 Å and all at 7.99 Å", "energy_meV_per_magnetic_atom": -0.6}, {"order": "parallel spins", "energy_meV_per_magnetic_atom": 0}, {"order": "spins opposed in all of the Pu–Pu pairs at 4.29 Å, half at 4.31 Å and none at 7.99 Å", "energy_meV_per_magnetic_atom": 1.0}]}, "structure": {"cell": {"a": 7.482, "b": 12.864, "c": 7.993, "beta": 108.05}, "sites": [["Tl", "2a", 0, 0, 0], ["Tl", "4g", 0, 0.3348, 0], ["La", "2d", 0, 0.5, 0.5], ["Pu", "4h", 0, 0.1669, 0.5], ["Se", "4i", 0.2291, 0, 0.7089], ["Se", "8j", 0.2406, 0.3295, 0.7117]], "relaxed_in": "r²SCAN+rVV10", "starting_structure": "a calculated one from the Alexandria database"}, "ground_state": {"method": "r²SCAN+rVV10", "program": "dft", "energy_above_hull_meV_per_atom": 0}, "notes_on_the_results": {"notes": ["By their coarse meshes of k-points, the list's energies can be several meV off.", "Spins are parallel out to 4.29 Å, and opposed in all of the Pu–Pu pairs at 4.31 Å.", "This is the lowest state found from 12 collinear starts. The list's distances and energies, per Pu, are from rougher runs with fewer k-points, on the structure relaxed from parallel spins. With the full k-points, and relaxed only where that promised a gain, this state lies 1.8 meV per Pu below parallel spins. Relaxing this order promised next to no gain, so its structure is the one to which the parallel start relaxed. The list leaves out further states, from −0.2 up.", "The ground state's band edges weren't searched for again with spin–orbit coupling, so its gap with that may be too wide."]}}